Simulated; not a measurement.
{"formula": "PtAg2Au9", "space_group": "P4/mmm", "property": "electric field gradients and quadrupole couplings", "method": {"name": "r²SCAN", "program": "dft", "known_error": "These runs use's own PAW data, which differ from the ground state's."}, "notes": ["The gradients are for atoms at rest. Vzz is the tensor's principal value of largest size. A coupling is the size of eQVzz/h, for the isotope's tabulated quadrupole moment Q (Stone, IAEA, INDC(NDS)-0833, 2021). A site's number counts its element's sites in the structure's order.", "Spin–orbit coupling is left out, which can move the gradients at and beside Pt and Au. In our tests it moved some heavy elements' by next to nothing, and Bi's in Bi₂Se₃ by over half."], "caution": "Some of these results are doubtful; see the notes after them.", "structure": {"cell": {"a": 4.11, "c": 12.266}, "sites": [["Pt", "1a", 0, 0, 0], ["Ag", "2g", 0, 0, 0.3309], ["Au", "1c", 0.5, 0.5, 0], ["Au", "2e", 0, 0.5, 0.5], ["Au", "2h", 0.5, 0.5, 0.3318], ["Au", "4i", 0, 0.5, 0.1638]], "relaxed_in": "r²SCAN", "starting_structure": "a calculated one from the Alexandria database"}, "values": {"sites": {"Pt": {"Vzz_1e21_V_per_m2": null}, "Ag": {"Vzz_1e21_V_per_m2": null}, "Au1": {"Vzz_1e21_V_per_m2": 6.47, "asymmetry": 0.0, "Vzz_axis": "along c", "isotope": "197Au", "quadrupole_coupling_size_MHz": 85.5, "highest_NQR_line_MHz": 42.8}, "Au2": {"Vzz_1e21_V_per_m2": -3.87, "asymmetry": 0.11, "Vzz_axis": "at right angles to c", "isotope": "197Au", "quadrupole_coupling_size_MHz": 51.1, "highest_NQR_line_MHz": 25.6}, "Au3": {"Vzz_1e21_V_per_m2": -3.41, "asymmetry": 0.0, "Vzz_axis": "along c", "isotope": "197Au", "quadrupole_coupling_size_MHz": 45.1, "highest_NQR_line_MHz": 22.6}, "Au4": {"Vzz_1e21_V_per_m2": 1.94, "asymmetry": 0.96, "Vzz_axis": "at right angles to c", "isotope": "197Au", "quadrupole_coupling_size_MHz": 25.7, "highest_NQR_line_MHz": 14.7}}}, "ground_state": {"method": "r²SCAN", "program": "dft", "energy_above_hull_meV_per_atom": 9, "magnetic_order": "none"}, "notes_on_the_results": {"notes": ["In 10²¹ V/m², Vzz comes out as +0.09 (asymmetry 0.00) at Pt and −0.13 (asymmetry 0.00) at Ag. That isn't given as a value, since it changes much with the k-points.", "At Au2, a coarser mesh of k-points changes the gradient by 11%.", "At Au4, a coarser mesh of k-points changes the gradient by 5%.", "By Löwdin's projections in the DFT code, Au1's d orbitals hold 9.74 electrons, and dxy + dx²−y² − (dxz + dyz)/2 − dz² is −0.01, with z along the axis of Vzz; Au2's d orbitals hold 9.79 electrons, and dxy + dx²−y² − (dxz + dyz)/2 − dz² is +0.01, with z along the axis of Vzz; Au3's d orbitals hold 9.79 electrons, and dxy + dx²−y² − (dxz + dyz)/2 − dz² is +0.01, with z along the axis of Vzz. These counts move charge from anions to cations, so they compare only between sites with like neighbours, and to about 0.03 electron. A positive imbalance makes Vzz more positive, but uneven p orbitals, which aren't counted, often outweigh it.", "The gradient at Au1, Au2, Au3 and Au4 is less sure than the known error says. Those of linear gold(I) were 11 to 38% too small, and those of square-planar gold(III) up to 1.9 mm/s off, most of all where the measured one is near zero.", "Where the asymmetry is near 1, Vzz's sign and axis say little."]}, "run_times": {"this_property": ["r²SCAN single point with electric field gradients (12 atoms, 968 k-points): 2.0 min on 4 vCPUs (Intel Xeon).", "r²SCAN single point with electric field gradients on a coarser k-mesh as a check (12 atoms, 432 k-points): 43 s on 4 vCPUs (Intel Xeon).", "r²SCAN single point (12 atoms, 432 k-points): 70 s on 4 vCPUs (Intel Xeon).", "Together these used 15 vCPU-minutes."]}}